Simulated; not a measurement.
{"formula": "Ca4Rh2Ag", "space_group": "I4/mmm", "property": "plasma frequency and Fermi velocity", "method": {"name": "r²SCAN", "program": "The DFT code and BoltzTraP2 26.3.1", "known_error": "In our tests on 28 metals, its plasma frequencies missed the measured ones by 13% in the median and were mostly too high, most of all in the magnets Fe and FeSn, at 1.7 and 2.6 times the measured."}, "notes": ["BoltzTraP2 interpolated the bands from 15376 irreducible k-points. The sums over the Fermi surface are at 300 K, without spin–orbit coupling. The plasma frequency is Drude's, unscreened. All electrons are taken to have one mean free path λ, which isn't calculated. Correlations that make electrons heavier are left out."], "values": {"plasma_frequency_eV": 4.24, "rms_fermi_velocity_1e5_m_per_s": 6.01, "resistivity_times_mean_free_path_1e-16_ohm_m2": 17.6, "lowest_plasma_frequency_eV": 3.93, "highest_plasma_frequency_eV": 4.8, "resistivity_times_mean_free_path_along_best_axis_1e-16_ohm_m2": 14.1, "resistivity_times_mean_free_path_along_worst_axis_1e-16_ohm_m2": 20.1}, "structure": {"cell": {"a": 7.059, "c": 6.822}, "sites": [["Ca", "8f", 0.25, 0.25, 0.25], ["Rh", "4c", 0, 0.5, 0], ["Ag", "2a", 0, 0, 0]], "relaxed_in": "r²SCAN", "starting_structure": "a calculated one from the Alexandria database"}, "ground_state": {"method": "r²SCAN", "program": "dft", "energy_above_hull_meV_per_atom": 102, "magnetic_order": "none"}, "notes_on_the_results": {"notes": ["The plasma frequency is 3.93 eV in the ab plane and 4.80 along c, with a root mean square of 4.24. On their own k-mesh, these sums have 0.46 states per eV and atom at the Fermi level.", "The resistivity times λ is 20.1 × 10⁻¹⁶ Ω m² in the ab plane and 14.1 along c, with a harmonic mean of 17.6."]}, "run_times": {"this_property": ["r²SCAN single point with band energies, 2 runs (7 atoms, 256 k-points): 35 s (bands at 59 k-points) and 52 s (bands at 126 k-points) on 4 vCPUs (Intel Xeon).", "r²SCAN single point with band energies, 23 runs (7 atoms, 256 k-points): from 11 s (bands at 288 k-points) to 36 s (bands at 1,709 k-points) on 16 vCPUs, summing to 7.6 min.", "BoltzTraP2, band interpolation and Boltzmann transport, 5 runs (7 atoms, 5 bands): from 6 s (59 irreducible k-points) to 28 s (1,992 irreducible k-points) on 4 vCPUs (Intel Xeon), summing to 55 s.", "BoltzTraP2, band interpolation and Boltzmann transport, 2 runs (7 atoms, 5 bands): 2.5 min (5,566 irreducible k-points) and 29 min (15,376 irreducible k-points) on 32 vCPUs.", "Together these used 19 vCPU-hours."]}}